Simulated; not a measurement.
{"material": "amorphous Pr₂Si₂O₇ on GaN", "family": "amorphous insulators on GaN and silicon carbide", "design": {"channel": "GaN", "host": "Si", "guest": "Pr", "share": 0.5, "nitrogen": 0}, "what": "band alignment of amorphous Pr₂Si₂O₇ on GaN(0001)", "method": "The line-up is the mean of 10 stacks in r²SCAN, and the insulator's edges are the median of 6 vibrating cells in dielectric-dependent PBE0. All were quenched with the learned potential PET-MAD. The channel's edges are HSE06's, with spin–orbit coupling. The code is our DFT code, but for the channel's lattice and spin–orbit shift and the permittivity, which are VASP's. The interfaces are abrupt, with no interlayer. A stack has a gap if r²SCAN gives it over 0.3 eV at its one k-point. The others are averaged in, and the barriers are unsound if they are the majority. The optical permittivity is from r²SCAN in VASP.", "check_against_measurements": {"summary": "Barriers for holes were compared with 18 photoemission values from three groups, mostly of simple oxides on GaN. A change of insulator within one group's values was 0.63 eV off, against 1.03 eV for predicting no change, but among the metal oxides alone it was hardly better than predicting no change. Barriers for electrons failed the same check (1.6 eV off, no better than no change), and oxynitrides, the interface's own dipole and the other properties are unchecked.", "properties": {"barrier for holes": {"bar": "missed, with an error in a change of 0.63 eV, where 0.5 was allowed and predicting no change gives 1.03", "least_change_taken_as_resolved": "0.65 eV"}}, "failed": {"barrier for electrons": "an error in a change of 1.63 eV, against a bar of 0.50 and 1.60 for predicting no change"}}, "known_limit": "Against 12 measured cases on GaN and SiC, ten of this method's conduction edges were within about 0.8 eV, as often high as low. MgO's was about 3 eV too low, and that of an oxide of Al and Ti 1.5 eV too high. So a change in the barrier for electrons between insulators was no better than predicting none. Where our DFT code holds a lanthanide's 4f shell in the core, it uses pslibrary's PAW files with an added f projector. That projector was set by agreement with VASP, so a repeat in VASP isn't wholly independent.", "caveats": ["The learned potential treated Pr as La. DFT has Pr with its 4f shell in the core, so the edges leave out any 4f levels.", "By our own rule, a cell is partly crystallised if its cations' strongest Bragg peak is over half a perfect crystal's. Glassy ones have 0.15 to 0.4 of it, and some lie between.", "The hybrid's gaps of these glasses can miss those of real films by about 2 eV either way. Silica's is 9.9 eV against a measured 8.9 (Afanas'ev and Stesmans, 2000), and MgO's barriers on GaN are 2.3 eV for holes and 0.1 for electrons, against a measured 1.2 and 2.8 (Supardan and colleagues, 2019)."], "against_photoemission": "This very pair wasn't compared. In the check's SiO₂ on GaN, the barrier for holes is within 0.1 eV of the median of 2 series of measurements (whose values span 1.2 eV). This design may miss by another amount.", "percent_of_stacks_with_a_gap": 90.0, "channel_gap_ev": 3.154, "values": {"electron_barrier_ev": 2.731, "hole_barrier_ev": 0.878, "insulator_gap_ev": 6.764, "density_g_cm3": 4.643, "optical_permittivity": 3.171}, "standard_errors_of_sampling": {"electron_barrier_ev": 0.136, "hole_barrier_ev": 0.137, "insulator_gap_ev": 0.037, "density_g_cm3": 0.033, "optical_permittivity": 0.015}, "partly_crystallised_but_counted_with_the_rest": {"stacks": "0 of 10", "cells_of_the_glass": "0 of 6"}, "definitions": "The barrier for holes is the channel's valence edge less the insulator's, and that for electrons is the insulator's conduction edge less the channel's. By our own rule, the glass's valence edge passes over one filled level for every 20 anions, which in oxides usually puts it 0.2 to 0.7 eV under the highest, and with nitrogen can put it further. Its conduction edge passes over up to as many empty levels that are spread over fewer than ten atoms.", "run_times": ["r²SCAN and HSE06 on the channel's crystal in our DFT code (4 atoms): 11 s on 16 vCPUs (Intel Xeon).", "melt, quench and vibrations of the glass with PET-MAD, 6 runs (99 atoms): 2,233 to 3,428 s each on 4 vCPUs (AMD EPYC).", "r²SCAN relaxation of the glass in our DFT code, 6 runs (99 atoms): 174 to 683 s each on 16 vCPUs (AMD EPYC, Intel Xeon).", "levels of the glass in our DFT code, once with HSE06 and twice with dielectric-dependent PBE0, 6 runs (99 atoms): 172 to 386 s each on 16 vCPUs (AMD EPYC, Intel Xeon).", "melt and quench of the insulator on the channel with PET-MAD, 10 runs (287 atoms): 838 to 1,955 s each on 16 vCPUs (AMD EPYC, Intel Xeon).", "r²SCAN relaxation of the stack in our DFT code, 10 runs (377 atoms): 480 to 1,326 s each on 16 vCPUs (AMD EPYC, Intel Xeon)."]}